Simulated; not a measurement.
{"formula": "Na2SrI2Br2", "space_group": "C2/m", "property": "Bader charges", "method": {"name": "r²SCAN+rVV10, with Bader's analysis of the density", "program": "our DFT code", "known_error": "In our tests on over 100 crystals, our DFT code's and VASP's mean charges of an element differed by 0.01 e in the median, and by about 0.3 e at most, in perchlorates, where our DFT code's match a calculation with all the electrons."}, "notes": ["A Bader charge is not an oxidation state: in a salt it's usually smaller, and in an alloy it also counts how the atoms share the space.", "Our own script averages the atoms' charges, and gives any maximum of the density on a bond between two like atoms of a non-metal or metalloid to those atoms.", "The values leave out spin–orbit coupling.", "The remaining notes are on the crystal's structure and ground state.", "The gap of a halide in r²SCAN+rVV10 is typically 25 to 35% too narrow, by our tests.", "With spin–orbit coupling a gap in r²SCAN+rVV10 is usually too narrow, so it needn't be nearer the real one than the gap without."], "caution": "The crystal's structure or ground state is in some doubt; see the notes after the results.", "structure": {"cell": {"a": 15.817, "b": 4.437, "c": 7.489, "beta": 112.27}, "sites": [["Na", "4i", 0.2699, 0, 0.277], ["Sr", "2a", 0, 0, 0], ["I", "4i", 0.1191, 0, 0.4555], ["Br", "4i", 0.3641, 0, 0.005]], "relaxed_in": "r²SCAN+rVV10", "starting_structure": "a calculated one from the Alexandria database"}, "values": {"mean_charges_e": {"Na": 0.87, "Sr": 1.58, "I": -0.81, "Br": -0.84}, "mean_basin_volumes_Å3": {"Na": 10.1, "Sr": 20.2, "I": 55.8, "Br": 44.9}}, "ground_state": {"method": "r²SCAN+rVV10", "program": "our DFT code", "energy_above_hull_meV_per_atom": 75, "magnetic_order": "none"}, "notes_on_the_results": {"notes": ["The remaining notes are on the crystal's structure and ground state.", "The crystal's relaxation moved far from the starting structure.", "The crystal's relaxation began in space group P-1 with 7 atoms in the primitive cell, and ended within 0.03 Å of the higher symmetry of space group C2/m."]}, "run_times": {"this_property": ["Our DFT code, r²SCAN+rVV10 single point with Bader charges (7 atoms, 200 k-points): 17 s on 16 vCPUs (Intel Xeon)."]}}